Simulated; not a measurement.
{"formula": "RbMnPO4", "space_group": "P2_1", "property": "spontaneous polarisation and its reversal", "method": {"name": "r²SCAN+U (U = 1.7 eV on Mn), by the Berry phase along a path from a relaxed non-polar structure, at 0 K", "program": "The DFT code, with our own scripts for that structure, the path, the branch and the barrier", "known_error": "In our tests on 22 ferroelectric phases, the polarisation at 0 K was typically 28% from the one measured at finite temperature and usually too high, by half or more in all five with barriers under 5 meV per atom. At worst it was 6.6 times the measured one in SrBi₂Ta₂O₉ and 3.5 times in Sn₂P₂S₆, or 1.9 and 2.3 times other published values, which we took up only after seeing those misses. No measurement tests the barrier or the field."}, "notes": ["The polarisation is the change from the reference, a non-polar structure halfway to the reversed crystal, on the one branch that the Berry phase follows over 7 points of a path from there to the crystal, which are interpolated and not relaxed. It is the charge that this route carries, and one that moves other atoms, or turns whole molecules, can give another size or the opposite sign.", "The reference was relaxed with its symmetry held, and is given with its own axes, origin and order of sites.", "The reference is the top of the path. Another route could be easier.", "The ideal field comes from the path's steepest slope of the energy against the polarisation, with the whole crystal turning over at once. Real crystals switch at far lower fields, by moving the walls between domains, if they don't break down first.", "Of six far references that were found, DFT was given only the one that a learned potential, PET-OMat, chose after relaxing each itself. No value here is the potential's.", "References were sought only in the crystal's primitive cell. An antipolar order that needs a larger cell wasn't tried, and could lie far lower, even below the crystal.", "The remaining notes are on the crystal's structure and ground state.", "In our tests on oxides of divalent Mn or Ni, the gap in r²SCAN with a U was mostly too narrow, by up to 1.8 eV.", "r²SCAN+U can choose the wrong magnetic order, or give one to a crystal that really has none."], "caution": "Some of these results are doubtful; see the notes after them.", "values": {"spontaneous_polarisation_μC_per_cm2": 5.8, "switching_barrier_upper_bound_meV_per_atom": 13.5, "polar_well_depth_upper_bound_meV_per_atom": 7.9, "ideal_switching_field_upper_bound_MV_per_cm": 57.5, "its_components_along_the_axes_μC_per_cm2": {"b": 5.8}, "quanta_between_branches_μC_per_cm2": {"b": 19.5}, "shifts_along_the_polarisation_Å": {"Rb1": 0.21, "Rb2": -0.01, "Mn1": 0.29, "Mn2": -0.04, "P1": 0.07, "P2": -0.03, "O1": -0.4, "O2": 0.56, "O3": 0.4, "O4": 0.05, "O5": -0.3, "O6": -0.52, "O7": 0.08, "O8": 0.14}, "reference_band_gap_eV": 3.51, "reference_energy_above_the_crystal_meV_per_atom": 13.5, "reference_structure": {"space_group": "P2_1/m", "cell": {"a": 8.698, "b": 5.562, "c": 9.53, "beta": 94.18}, "sites": [["Rb", "2e", 0.0025, 0.25, 0.176], ["Rb", "2e", 0.4671, 0.25, 0.3163], ["Mn", "2e", 0.3178, 0.25, 0.9031], ["Mn", "2e", 0.8375, 0.25, 0.5546], ["P", "2e", 0.2032, 0.25, 0.5736], ["P", "2e", 0.7102, 0.25, 0.8916], ["O", "2e", 0.0511, 0.25, 0.4783], ["O", "2e", 0.1669, 0.25, 0.7294], ["O", "2e", 0.5361, 0.25, 0.8478], ["O", "2e", 0.8019, 0.25, 0.7604], ["O", "4f", 0.2446, 0.5245, 0.021], ["O", "4f", 0.2957, 0.0238, 0.5388]]}}, "structure": {"cell": {"a": 8.991, "b": 5.451, "c": 9.14, "beta": 90.56}, "sites": [["Rb", "2a", 0.0094, 0, 0.2012], ["Rb", "2a", 0.4891, 0.4584, 0.6907], ["Mn", "2a", 0.1612, 0.015, 0.5686], ["Mn", "2a", 0.3265, 0.4534, 0.091], ["P", "2a", 0.2048, 0.4731, 0.4236], ["P", "2a", 0.3014, 0.9554, 0.8993], ["O", "2a", 0.0518, 0.3884, 0.4848], ["O", "2a", 0.1884, 0.0631, 0.7889], ["O", "2a", 0.1879, 0.5337, 0.2598], ["O", "2a", 0.2652, 0.6962, 0.5073], ["O", "2a", 0.2675, 0.6801, 0.9231], ["O", "2a", 0.2867, 0.0913, 0.047], ["O", "2a", 0.3067, 0.2497, 0.4505], ["O", "2a", 0.4599, -0.0139, 0.8391]], "relaxed_in": "r²SCAN+U (U = 1.7 eV on Mn)", "starting_structure": "a calculated one from the Materials Project"}, "ground_state": {"method": "r²SCAN+U", "program": "dft", "energy_above_hull_meV_per_atom": 0, "magnetic_order": "antiferromagnetic"}, "notes_on_the_results": {"notes": ["The shifts of the crystal's sites run from the reference to the crystal, and are measured from the mean of the O atoms. The largest shift in any direction is 0.89 Å, of O.", "The path has a gap at every point that was calculated.", "Another reference, in space group P2_12_12_1, lies 7.9 meV per atom above the crystal, so the polar well is at most that deep. Its unrelaxed path's barrier is 44.2 meV per atom. It gives the same polarisation.", "Another reference, in space group P2_1/m, lies 259 meV per atom above the crystal. Its unrelaxed path's barrier is 259 meV per atom. By that route the polarisation would be 33.2 μC/cm² along −b, since other atoms end in other places, and so more or less charge is carried across the crystal.", "The search went on to far references, which take a large shear, or a shift of over 1.2 Å for some atom or 0.56 Å as a root mean square, but any that DFT was given couldn't be relaxed, or changed too far as it relaxed.", "The remaining notes are on the crystal's structure and ground state.", "In rougher runs, whose k-points may differ, another magnetic order lies only 2.6 meV per Mn above the one that is given, and has a gap in r²SCAN+U that is about 0.3 eV narrower."]}, "run_times": {"this_property": ["r²SCAN+U relaxation, 6 runs (28 atoms, 24 k-points, spin-polarised): from 16 s (2 steps) to 2.1 min (11 steps) on 16 vCPUs (Intel Xeon), summing to 5.9 min.", "r²SCAN+U single point, 4 runs (28 atoms, spin-polarised): from 20 s to 60 s (both of those: 90 k-points) on 16 vCPUs, summing to 2.8 min.", "r²SCAN+U single point with band energies, 6 runs (28 atoms, spin-polarised): from 44 s (90 k-points, bands at 76 k-points) to 73 s (80 k-points, bands at 25 k-points) on 16 vCPUs, summing to 6.3 min.", "r²SCAN+U single point with Berry-phase polarisation, 25 runs (28 atoms, 45 k-points, spin-polarised): 15 to 69 s each on 16 vCPUs, summing to 15 min.", "The learned potential PET-OMat, screening of polarisation-switching paths (28 atoms, 6 paths): 1.8 min on 4 vCPUs (AMD EPYC).", "r²SCAN+U relaxation, unconverged (28 atoms, 24 k-points, spin-polarised, 30 steps): 2.3 min on 16 vCPUs (Intel Xeon).", "Together these used 8.8 vCPU-hours."]}}